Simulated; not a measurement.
{"step": "Si2H6* → 2 SiH3*", "covered_by": "O*, 6 in the cell, or 5.9 a nm²", "face": "Ru(0001)", "about": "Part of a network of reactions for the thermal atomic layer deposition of Ru on itself. The slab was cut from the crystal at rev-vdW-DF2's lattice (a = 2.711, c = 4.276 Å), and is 6.4 Å thick, with its lowest 50% of atoms held. In rev-vdW-DF2's tests of this slab with Cl, CO and an adatom, a finer k-mesh than the energies' moved an energy of adsorption by up to 0.01 eV (0.5%), a wider cell (where the site was the same) by 0.01 eV (0.6%), and more held layers by 0.07 eV (3.3%), where the percentages are of those energies' mean size.", "method": "Plane-wave PAW DFT in our DFT code. rev-vdW-DF2 made the structures and vibrations, from starts that learned potentials proposed, and r²SCAN+rVV10, optB88-vdW and RPBE are single points on those structures. optB88-vdW is close kin to rev-vdW-DF2, so their agreement shows little. RPBE has no dispersion, so it binds large fragments too weakly, to the slab and to each other. A star marks what is adsorbed. Energies are electronic, with no zero-point energy unless they say so. PET-MAD ran with D3 dispersion. The slab is Ru64, with its lowest 32 atoms held, in a cell of 1.02 nm² by 22.5 Å, with a dipole correction. Its k-mesh is 2×2 shifted for structures and 3×3 shifted for energies, which are extrapolated from a Gaussian smearing of 0.2 eV. Each energy had a search for lower electronic states. rev-vdW-DF2's also tested for a magnet, and the other methods have spin only where it found one. In a bond or a structure the slab's atoms are marked (s) and the layer's (l), and z is from the slab's highest atom under the layer alone. Atoms count as bonded within 1.22 times the sum of their covalent radii plus 0.1 Å, and hollows of different stacking aren't told apart. Wavenumbers are with the slab held still, so by the reduced mass the stretch of a bond to one of its atoms is too low, by up to about half where that atom is much the lighter. The layer is held still too, so the stretch of a heavy atom's bond to one of its light atoms can be several times too low. The layer's copies are spectators, and whatever the equation names is added to them. Every structure has that same count, which stay whole on the slab but are arranged anew, and its energy is taken against the layer alone, as its own search arranged it, which needn't be the lowest way. What is added can squeeze the spectators into the rest of a small cell, which can cost more than on a wide face at this coverage. Only a metal atom that is added, bare or in a complex, may bond to spectators, and not if one of its ligands is their like. Any other bond to one counts as another species, and so as another step. Whether such a layer would form, or last at a process's temperature, isn't tested here. Each reactant and product is at its lowest found, in a cell of its own with the whole layer. But Si2H6* was sought by landing the free molecule, so a lower form may lie behind a barrier. A path may pass through such a form, and the values still count from the given one.", "the_layer_alone_in_rev-vdW-DF2": {"copies_by_their_bonds": {"O to 3 Ru": 6}}, "search": "The learned potential PET-MAD began 18 scans and 40 guesses with the bonds half made, tried tops in 80 further arrangements of the spectators, and refined the lowest. DFT tried 3 of its lowest paths, and a lower one may exist. Moves between sites, of the spectators too, are taken to be faster than the step.", "known_errors": ["Against 15 barriers of small molecules on Ru, Rh, Ir and NiAl, derived from measurements (three are those of functionals that match molecular beams, one of them RPBE), the mean absolute error was 0.41 eV (46% of the mean size) in rev-vdW-DF2, 0.50 (55%) in r²SCAN+rVV10, 0.35 (39%) in optB88-vdW and 0.16 (18%) in RPBE. On average rev-vdW-DF2 put the 7 from the gas 0.56 eV (77%) too low, the 5 splittings on the surface 0.29 eV (31%) too low and the 3 recombinations 0.28 eV (22%) too high. In rev-vdW-DF2, 29 differences between them of over 0.2 eV (0.87 on average) were 58% off, and 86% had the right sign. So rev-vdW-DF2 missed our pass mark (0.2 eV and 25%, with differences under 50% off and 85% right in sign). RPBE met it. Trends between faces are barely tested. No measured case had a halogen, a precursor or a large ligand, or was on Mo or a silicide.", "That check is of clean faces. Among spectators only two values were checked, water's binding among O on Ru and CO's barrier to burning among O on Rh (with 0.44 of a layer, against the measured 0.5), and the mean absolute error was 0.18 eV (20% of the mean size) in rev-vdW-DF2, 0.33 (37%) in r²SCAN+rVV10, 0.18 (21%) in optB88-vdW and 0.27 (30%) in RPBE. These are too few for a pass.", "A lower arrangement may exist. A fragment that is no step's reactant has seldom had such a start.", "Of 161 random states and tops on covered faces, a search twice as long from another seed found one lower by over 0.1 eV for 29 (18%), by 1.12 eV at most, and only a higher one for 25. It found one for 1 of the 2 that had none.", "In 14 random cases with no spin in the narrower cells, VASP's r²SCAN+rVV10 gave the saddles' heights over their two ends within 0.008 eV of this program's on average (1.0% of their mean size), and 0.04 eV at worst."], "outcome": "The top is a saddle that was converged on DFT's forces, with a negative curvature along its mode. DFT relaxations from its two sides gave the structures before and after it. Those could stop at 0.05 eV/Å, so either may be a shelf and no true minimum.", "top_above_the_reactants_eV": {"covered": {"r²SCAN+rVV10": 0.64, "RPBE": 0.53}}, "top_above_the_free_molecule_eV": {"covered": {"r²SCAN+rVV10": -3.99, "optB88-vdW": -2.94, "RPBE": -2.0, "signs": "agree"}}, "top_above_the_products_eV": {"covered": {"r²SCAN+rVV10": 0.73, "optB88-vdW": 0.76, "RPBE": 0.67}}, "reaction_energy_eV": {"covered": {"rev-vdW-DF2": -0.16, "r²SCAN+rVV10": -0.1, "optB88-vdW": -0.21, "RPBE": -0.15, "range": "0.11 eV, 71% of their mean size (0.11 eV without RPBE)", "signs": "agree"}}, "entrance": "PET-MAD pressed the molecule through the layer onto the slab and lifted it off in several ways, and DFT relaxed only the highest point of the lowest one or two, with the height of its centre held and springs that keep its bonds from stretching far, which can raise it. A point whose layer then moved by over 0.8 Å is passed over, so the easiest way in may be lower. It lay 2.2 Å from the slab, and at -0.55 eV against the free molecule in rev-vdW-DF2. So no clear barrier over the gas was seen, but the potential may hide one further in.", "rates": {"about": "By transition-state theory, at kT/h over the highest in free energy of the top and the two sides, with no tunnelling, diffusion or count of equivalent paths. Where two fragments meet, a constant is per site, and is to be multiplied by both coverages. The adsorbate's atoms vibrate harmonically on a rigid slab, with imaginary modes and those under 50 cm⁻¹ raised to that, which understates the entropy of what is loosely bound. They leave out the layer's own vibrations and the entropy of its arrangements.", "°C": [200, 300, 400], "forward": {"rev-vdW-DF2_zero_point_change_to_the_top_eV": -0.03, "rev-vdW-DF2_prefactor_over_the_top_at_300_°C_per_s": "6.4e+12", "log10_rate_constant_per_s": {"rev-vdW-DF2": [7.2, 8.2, 8.9], "r²SCAN+rVV10": [6.3, 7.5, 8.3], "optB88-vdW": [7.3, 8.3, 9.0], "RPBE": [7.4, 8.4, 9.1], "range": [1.1, 0.9, 0.8], "range_without_RPBE": [1.0, 0.8, 0.7]}}, "backward": {"rev-vdW-DF2_zero_point_change_to_the_top_eV": -0.04, "rev-vdW-DF2_prefactor_over_the_top_at_300_°C_per_s": "6.6e+12", "log10_rate_constant_per_s": {"rev-vdW-DF2": [5.6, 6.9, 7.9], "r²SCAN+rVV10": [5.4, 6.8, 7.7], "optB88-vdW": [5.2, 6.6, 7.5], "RPBE": [6.0, 7.3, 8.1], "range": [0.8, 0.7, 0.6], "range_without_RPBE": [0.4, 0.3, 0.4]}}, "from_the_gas": {"about": "Of an ideal gas that is trapped at every collision, and then either leaves or takes this step, on 15 sites a nm². It assumes a free way to where the path begins, which may be a ready hole in the layer, so the real chance may be orders of magnitude lower.", "collisions_per_site_and_s_at_10_Pa": [10000.0, 9300.0, 8600.0], "log10_chance_per_collision_if_the_way_in_is_free": {"rev-vdW-DF2": [0.0, 0.0, 0.0], "r²SCAN+rVV10": [0.0, 0.0, 0.0], "optB88-vdW": [0.0, 0.0, 0.0], "RPBE": [0.0, 0.0, 0.0], "range": [0.0, 0.0, 0.0], "range_without_RPBE": [0.0, 0.0, 0.0]}}}, "in_rev-vdW-DF2": {"apart": {"Si2H6*": "Si to 3 Ru (×2); H to 1 Ru (×4)", "SiH3*": "Si to 3 Ru; H to 1 Ru (×2)"}, "along_the_path": {"before": {"eV_against_the_top_on_the_structures_mesh": -0.5, "parting_Si1–Si5_Å": 2.85, "bonded": "Si to 3 Ru (×2); H to 1 Ru (×4)"}, "top": {"eV_against_the_top_on_the_structures_mesh": 0.0, "parting_Si1–Si5_Å": 3.43, "bonded": "Si to 3 Ru; H to 1 Ru (×4); Si to 4 Ru"}, "after": {"eV_against_the_top_on_the_structures_mesh": -0.37, "parting_Si1–Si5_Å": 4.1, "bonded": "Si to 3 Ru (×2); H to 1 Ru (×4)"}}, "at_the_top": {"bonds_to_the_slab_Å": {"Si1–Ru(s)": [2.33, 2.4, 2.46], "H3–Ru(s)": [1.72], "H4–Ru(s)": [1.71], "Si5–Ru(s)": [2.28, 2.3, 2.81, 2.94], "H6–Ru(s)": [1.68], "H8–Ru(s)": [1.67]}, "own_bonds_Å": {"Si1–H2": 1.49, "Si1–H3": 1.76, "Si1–H4": 1.76, "Si5–H6": 1.83, "Si5–H7": 1.49, "Si5–H8": 1.9}, "bader_charge_e": 0.62, "bader_charges_e": {"Si1": 1.59, "H2": -0.6, "H3": -0.39, "H4": -0.37, "Si5": 1.47, "H6": -0.27, "H7": -0.6, "H8": -0.21}, "work_function_eV": {"the_layer_alone": 5.8, "with_it": 5.22}, "wavenumbers_cm-1": "155i 189 226 232 353 365 388 421 458 481 489 512 528 571 654 756 960 974 1622 1649 1752 1773 2135 2179", "to_the_nearest_spectators_Å": ["H6–O(l) 2.76", "H8–O(l) 2.80", "H3–O(l) 3.05"], "structure_Å": "Si1 0.00 0.00 1.73; H2 0.01 0.02 3.22; H3 -1.41 -1.05 1.65; H4 1.36 -1.11 1.63; Si5 -2.12 2.70 1.71; H6 -2.99 1.09 1.54; H7 -2.08 2.68 3.19; H8 -0.95 4.18 1.50; Ru(s) -1.41 -0.91 -0.06; Ru(s) -0.04 1.54 -0.02; Ru(s) 1.31 -0.88 -0.07; Ru(s) -2.82 1.44 -0.09; Ru(s) -4.06 3.82 0.01; Ru(s) -1.38 3.88 -0.09; O(l) -5.47 -0.08 1.21; O(l) -1.52 6.91 1.24; O(l) -4.10 -2.43 1.22"}}, "doubts": ["Some of these results are doubtful; see the notes after them."], "notes_on_the_results": {"doubts": ["On PET-MAD 46 of 56 starts of Si2H6* broke up, so it may split where it reaches the slab, as most of those starts put it in a ready hole in the layer. Its state is only the lowest that stayed whole."]}, "run_times": ["a search for a fragment's layers with the learned potential PET-MAD (82 atoms): 707 s on 16 vCPUs (AMD EPYC).", "anneals by molecular dynamics, and relaxations with a learned potential, and not DFT (70 atoms): 83 s on one shared H100.", "relaxations with a learned potential, and not DFT (70 atoms): 1 s on one shared H100.", "rev-vdW-DF2 relaxation of a slab in our DFT code, 4 runs (70 atoms): 28 to 40 s each on 16 vCPUs (AMD EPYC).", "rev-vdW-DF2 single point on a slab in our DFT code, with a search for lower electronic states, 3 runs (70 to 78 atoms): 16 to 376 s each on 16 vCPUs (AMD EPYC).", "a search for a fragment's poses with the learned potential PET-MAD (72 atoms): 152 s on 16 vCPUs (AMD EPYC).", "a search for a fragment's poses among spectators with the learned potential PET-MAD (78 atoms): 418 s on 16 vCPUs (AMD EPYC).", "a search for a step's saddles with the learned potential PET-MAD (78 atoms): 814 s on 16 vCPUs (AMD EPYC).", "rev-vdW-DF2 search for a saddle and its ends in our DFT code, with the learned potential PET-MAD choosing the steps (78 atoms): 1,856 s on 16 vCPUs (AMD EPYC).", "r²SCAN+rVV10 single point on a slab in our DFT code, with a search for lower electronic states, 2 runs (70 to 78 atoms): 106 to 138 s each on 16 vCPUs (AMD EPYC).", "optB88-vdW single point on a slab in our DFT code, with a search for lower electronic states, 2 runs (70 to 78 atoms): 38 to 57 s each on 16 vCPUs (AMD EPYC).", "RPBE single point on a slab in our DFT code, with a search for lower electronic states, 2 runs (70 to 78 atoms): 28 to 51 s each on 16 vCPUs (AMD EPYC).", "rev-vdW-DF2 force constants of an adsorbate by finite differences in our DFT code, 2 runs (78 atoms): 302 to 412 s each on 16 vCPUs (AMD EPYC)."]}